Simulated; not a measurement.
{"formula": "Mg4Rh3Ag", "space_group": "R-3m", "property": "Bader charges", "method": {"name": "r²SCAN, with Bader's analysis of the density", "program": "our DFT code", "known_error": "In our tests on over 100 crystals, our DFT code's and VASP's mean charges of an element differed by 0.01 e in the median, and by about 0.3 e at most, in perchlorates, where our DFT code's match a calculation with all the electrons."}, "notes": ["A Bader charge is not an oxidation state: in a salt it's usually smaller, and in an alloy it also counts how the atoms share the space.", "Our own script averages the atoms' charges, and gives any maximum of the density on a bond between two like atoms of a non-metal or metalloid to those atoms.", "Electrons between the atoms, as in an electride, count as an atom's unless the density has a maximum there."], "structure": {"cell": {"a": 4.43, "c": 21.624}, "sites": [["Mg", "6c", 0, 0, 0.121], ["Mg", "6c", 0, 0, 0.3712], ["Rh", "3a", 0, 0, 0], ["Rh", "6c", 0, 0, 0.2473], ["Ag", "3b", 0, 0, 0.5]], "relaxed_in": "r²SCAN", "starting_structure": "a calculated one from the Alexandria database"}, "values": {"mean_charges_e": {"Mg": 1.58, "Rh": -1.73, "Ag": -1.12}, "mean_basin_volumes_Å3": {"Mg": 5.3, "Rh": 25.9, "Ag": 23.5}}, "ground_state": {"method": "r²SCAN", "program": "our DFT code", "energy_above_hull_meV_per_atom": 3, "magnetic_order": "none"}, "run_times": {"this_property": ["Our DFT code, r²SCAN single point with Bader charges (8 atoms, 864 k-points): 18 s on 4 vCPUs (AMD EPYC)."]}}